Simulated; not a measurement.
{"formula": "BaZn6Al2", "space_group": "P4/mmm", "property": "electric field gradients and quadrupole couplings", "method": {"name": "r²SCAN", "program": "dft", "known_error": "In our tests on 74 crystals, 83 quadrupole couplings of various elements lay typically 10% from the measured ones, and within 25% four times in five, though small ones can be far off."}, "notes": ["The gradients are for atoms at rest. Vzz is the tensor's principal value of largest size. A coupling is the size of eQVzz/h, for the isotope's tabulated quadrupole moment Q (Stone, IAEA, INDC(NDS)-0833, 2021). A site's number counts its element's sites in the structure's order."], "caution": "Some of these results are doubtful; see the notes after them.", "values": {"sites": {"Ba": {"Vzz_1e21_V_per_m2": 1.28, "asymmetry": 0.0, "isotope": "137Ba", "quadrupole_coupling_size_MHz": 7.32, "highest_NQR_line_MHz": 3.66}, "Zn1": {"Vzz_1e21_V_per_m2": -1.35, "asymmetry": 0.0, "isotope": "67Zn", "quadrupole_coupling_size_MHz": 3.97, "highest_NQR_line_MHz": 1.19}, "Zn2": {"Vzz_1e21_V_per_m2": -0.92, "asymmetry": 0.0, "isotope": "67Zn", "quadrupole_coupling_size_MHz": 2.71, "highest_NQR_line_MHz": 0.813}, "Zn3": {"Vzz_1e21_V_per_m2": 2.61, "asymmetry": 0.4, "isotope": "67Zn", "quadrupole_coupling_size_MHz": 7.69, "highest_NQR_line_MHz": 2.24}, "Al": {"Vzz_1e21_V_per_m2": 0.14, "asymmetry": 0.0, "Vzz_axis": "along c (along its bonds to Al and Zn)", "isotope": "27Al", "quadrupole_coupling_size_MHz": 0.492, "highest_NQR_line_MHz": 0.148}}}, "structure": {"cell": {"a": 4.508, "c": 8.32}, "sites": [["Ba", "1a", 0, 0, 0], ["Zn", "1b", 0, 0, 0.5], ["Zn", "1d", 0.5, 0.5, 0.5], ["Zn", "4i", 0, 0.5, 0.3233], ["Al", "2h", 0.5, 0.5, 0.1644]], "relaxed_in": "r²SCAN", "starting_structure": "a calculated one from the Alexandria database"}, "ground_state": {"method": "r²SCAN", "program": "dft", "energy_above_hull_meV_per_atom": 121, "magnetic_order": "none"}, "notes_on_the_results": {"notes": ["At Al, a coarser mesh of k-points changes the gradient by 20%.", "By Löwdin's projections, Al's p orbital along the axis of Vzz holds 0.94 electrons, and the two across it 0.98 each on average. These counts move charge from anions to cations, so they compare only between sites with like neighbours, and to about 0.03 electron. In our tests an imbalance of under 0.2 electron followed the gradient poorly.", "At Ba, Zn1, Zn2 and Zn3, a coarser mesh of k-points may change the gradient by up to a quarter, or by 0.04 × 10²¹ V/m² where it is small."]}, "run_times": {"this_property": ["r²SCAN single point with electric field gradients (9 atoms, 2,268 k-points): 18 s on 16 vCPUs (Intel Xeon).", "r²SCAN single point with electric field gradients (9 atoms, 1,152 k-points): 41 s on 4 vCPUs (Intel Xeon).", "r²SCAN single point (9 atoms, 512 k-points): 24 s on 4 vCPUs (Intel Xeon).", "Together these used 9.1 vCPU-minutes."]}}